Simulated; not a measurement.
{"formula": "Rb3Ca(AsO4)2", "space_group": "C2/m", "property": "electric field gradients and quadrupole couplings", "method": {"name": "r²SCAN", "program": "dft", "known_error": "In our tests on 74 crystals, none a known magnet or with a U, 83 quadrupole couplings lay typically 10% from the measured ones, but small ones can be far off, and in four salts with nearly degenerate d orbitals Fe's Mössbauer splittings were mostly 1.6 to 3 times too large."}, "notes": ["The gradients are for atoms at rest. Vzz is the tensor's principal value of largest size. A coupling is the size of eQVzz/h, for the isotope's tabulated quadrupole moment Q (Stone, IAEA, INDC(NDS)-0833, 2021). A site's number counts its element's sites in the structure's order.", "The gradients are those of the magnetic state, whose order, uneven filling of the orbitals or slight distortion can give a site a gradient or an asymmetry that the structure's symmetry forbids. Where it makes a site's atoms differ, the largest is given. An NQR line leaves out the hyperfine field of that order, which would split it.", "The remaining notes are on the crystal's structure and ground state.", "Where the moments lie on non-metals, the gap in r²SCAN can be far narrower than a hybrid functional's.", "r²SCAN can choose the wrong magnetic order, or give one to a crystal that really has none."], "caution": "The crystal's structure or ground state is in some doubt; see the notes after the results.", "values": {"sites": {"Rb1": {"Vzz_1e21_V_per_m2": 6.63, "asymmetry": 0.03, "isotope": "87Rb", "quadrupole_coupling_size_MHz": 21.4, "highest_NQR_line_MHz": 10.7}, "Rb2": {"Vzz_1e21_V_per_m2": 4.16, "asymmetry": 0.06, "isotope": "87Rb", "quadrupole_coupling_size_MHz": 13.4, "highest_NQR_line_MHz": 6.72}, "Ca": {"Vzz_1e21_V_per_m2": 0.5, "asymmetry": 0.3, "isotope": "43Ca", "quadrupole_coupling_size_MHz": 0.493, "highest_NQR_line_MHz": 0.105}, "As": {"Vzz_1e21_V_per_m2": 2.79, "asymmetry": 0.11, "Vzz_axis": "towards a neighbouring O", "isotope": "75As", "quadrupole_coupling_size_MHz": 21.0, "highest_NQR_line_MHz": 10.5}, "O1": {"Vzz_1e21_V_per_m2": 12.4, "asymmetry": 0.23, "isotope": "17O", "quadrupole_coupling_size_MHz": 7.68, "highest_NQR_line_MHz": 2.28}, "O2": {"Vzz_1e21_V_per_m2": -13.3, "asymmetry": 0.42, "isotope": "17O", "quadrupole_coupling_size_MHz": 8.21, "highest_NQR_line_MHz": 2.38}, "O3": {"Vzz_1e21_V_per_m2": 12.6, "asymmetry": 0.04, "isotope": "17O", "quadrupole_coupling_size_MHz": 7.78, "highest_NQR_line_MHz": 2.33}}}, "structure": {"cell": {"a": 10.397, "b": 5.985, "c": 7.746, "beta": 97.89}, "sites": [["Rb", "2a", 0, 0, 0], ["Rb", "4i", 0.3245, 0, 0.31], ["Ca", "2c", 0, 0, 0.5], ["As", "4i", 0.353, 0, 0.7517], ["O", "4i", 0.1895, 0, 0.7091], ["O", "4i", 0.388, 0, 0.9756], ["O", "8j", 0.0851, 0.269, 0.3302]], "relaxed_in": "r²SCAN", "starting_structure": "a calculated one, made by putting other elements into a structure from the Materials Project or the Crystallography Open Database and relaxing it with the learned potential PET-OMat"}, "ground_state": {"method": "r²SCAN", "program": "dft", "energy_above_hull_meV_per_atom": 38, "magnetic_order": "ferromagnetic", "kind_of_order_is_decided_in_this_method": false}, "notes_on_the_results": {"notes": ["By Löwdin's projections, As's p orbital along the axis of Vzz holds 0.69 electrons, and the two across it 0.69 each on average. These counts move charge from anions to cations, so they compare only between sites with like neighbours, and to about 0.03 electron. In our tests an imbalance of under 0.2 electron followed the gradient poorly.", "The remaining notes are on the crystal's structure and ground state.", "The magnetic order is undecided, since the lowest states are too close to rank with confidence.", "The gap depends on the order: in r²SCAN and on the same k-points, another state, with opposed spins and no net moment, has a gap that is 0.06 eV wider."]}, "run_times": {"this_property": ["r²SCAN single point with electric field gradients (14 atoms, 196 k-points, spin-polarised): 33 s on 16 vCPUs (Intel Xeon).", "r²SCAN single point (14 atoms, 196 k-points, spin-polarised): 36 s on 16 vCPUs (Intel Xeon).", "Together these used 18 vCPU-minutes."]}}